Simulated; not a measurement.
{"formula": "Rb2Eu(CO3)2", "space_group": "R-3m", "property": "magnetic ground state among collinear orders", "method": {"name": "r²SCAN", "program": "dft", "known_error": "On compounds whose moments are Eu's in our tests, it told rightly whether a magnet has a net moment or is an antiferromagnet in 40 of 65, gave a net moment to 25 of the 51 antiferromagnets, and gave moments to all 6 that have no magnetic order. Its competing phases and elements may have used any of our builds. Put on one zero, their energies agreed within 0.13 meV per atom in nine of ten, but about one magnetic run in fifty ended in another state."}, "notes": ["The moments are spins alone, and a site's is that within a sphere whose radius is about 0.4 of its atom's shortest bond.", "r²SCAN can make the volume of a compound of divalent Eu 5% too small.", "r²SCAN puts europium's filled 4f states too high, so the real gap may be much wider than r²SCAN's."], "caution": "Some of these results are doubtful; see the notes after them.", "values": {"magnetic_order": "ferromagnetic", "kind_of_order_is_decided_in_this_method": false, "net_moment_μB_per_formula_unit": 7.0, "magnetisation_T": 0.47, "site_moments_μB": {"Eu": 6.74}, "list_of_orders": [{"order": "parallel spins", "energy_meV_per_magnetic_atom": 0}, {"order": "spins opposed in none of the Eu–Eu pairs at 5.60 Å and all at 7.15 Å", "energy_meV_per_magnetic_atom": 0.1}, {"order": "spins opposed in 2/3 of the Eu–Eu pairs at 5.60 Å and 1/3 at 7.15 Å", "energy_meV_per_magnetic_atom": 0.5}, {"order": "spins opposed in 2/3 of the Eu–Eu pairs at 5.60 Å and 2/3 at 7.15 Å", "energy_meV_per_magnetic_atom": 0.5}]}, "structure": {"cell": {"a": 5.604, "c": 19.13}, "sites": [["Rb", "6c", 0, 0, 0.2081], ["Eu", "3a", 0, 0, 0], ["C", "6c", 0, 0, 0.4126], ["O", "18h", 0.133, 0.867, 0.5872]], "relaxed_in": "r²SCAN", "starting_structure": "a calculated one, made by putting other elements into a structure from the Materials Project or the Crystallography Open Database and relaxing it with the learned potential PET-OMat"}, "ground_state": {"method": "r²SCAN", "program": "dft", "energy_above_hull_meV_per_atom": 4}, "notes_on_the_results": {"notes": ["By their coarse meshes of k-points, the list's energies can be several meV off.", "The lowest orders that were compared lie within 1 meV per magnetic atom of each other, so in this method the crystal would order only below about 10 K, if at all, unless other pairs of spins couple more strongly.", "The magnetic order is undecided, since the lowest states are too close to rank with confidence. One of them has opposed spins and no net moment, and the values are for another.", "This is the lowest state found from four collinear starts. The list's distances and energies, per Eu, are from rougher runs with fewer k-points, on the structure relaxed from parallel spins. With the full k-points, and relaxed only where that promised a gain, the best other state lies 0.1 meV per Eu higher. The gap depends on the order: in r²SCAN and on the same k-points, another state, with opposed spins and no net moment, has a gap that is 0.07 eV wider."]}}